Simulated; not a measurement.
{"formula": "Ba2MgH6", "space_group": "P-3m1", "property": "band gap", "method": {"name": "HSE06, without phonons or spin–orbit coupling, but for the values that name the coupling", "program": "dft", "known_error": "In our tests on 150 semiconductors to which it gave 1 to 4 eV, HSE06 missed the measured gap by 0.3 eV on average, and was up to about 1 eV too narrow in ionic ones."}, "notes": ["HSE06's band edges were sought on its k-mesh, at points where the ground state's bands lie at or near their edges, and where its own levels pointed to a narrower gap. So a place that symmetry doesn't fix is usually taken from those bands, and is only rough.", "Coordinates of k are in the reciprocal axes of the conventional cell."], "structure": {"cell": {"a": 5.694, "c": 4.519}, "sites": [["Ba", "2d", "1/3", "2/3", 0.2672], ["Mg", "1a", 0, 0, 0], ["H", "6i", 0.171, 0.829, 0.7751]], "relaxed_in": "r²SCAN", "starting_structure": "a calculated one from the Materials Project"}, "values": {"band_gap_eV": 3.88, "gap_type": "indirect", "valence_top_at": "near k = (0.3, 0, 0.04)", "conduction_bottom_at": "Γ", "least_direct_gap_eV": 3.97, "least_direct_gap_at": "Γ", "band_gap_with_spin_orbit_eV": 3.89}, "ground_state": {"method": "r²SCAN", "program": "dft", "energy_above_hull_meV_per_atom": 0, "band_gap_eV": 3.42, "magnetic_order": "none"}, "notes_on_the_results": {"notes": ["The gap with spin–orbit coupling is HSE06's, plus the 0.01 eV that the coupling adds to the gap in r²SCAN on this structure."]}, "run_times": {"this_property": ["HSE06 single point with band energies (9 atoms, 48 k-points, bands at 3 k-points): 8 s on 16 vCPUs (AMD EPYC).", "r²SCAN+SOC single point with band energies (9 atoms, 80 k-points, with a search for the band edges over many further k-points): 5 s on 16 vCPUs (AMD EPYC).", "Together these used 3.5 vCPU-minutes.", "Of these, the runs added for a study of the band edges with spin–orbit coupling (methods run: r²SCAN+SOC) used 80 vCPU-seconds.", "A calculation may also rest on runs that weren't added for it."]}}